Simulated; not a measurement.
{"formula": "SrNiSn3", "space_group": "Pmn2_1", "property": "optical response and colour of a metal", "method": {"name": "r²SCAN", "program": "dft", "known_error": "In our tests on 21 metals, its reflectance near 633 nm missed the measured one by 4 percentage points in the median, but by 19 to 28 in copper, TiN and AuAl₂, and in an earlier test by 38 in VN."}, "notes": ["The spectrum is that of independent particles, without local fields or spin–orbit coupling. The free electrons' damping isn't calculated, but taken as 0.1 eV. The transitions between bands are smeared by 0.1 eV, and their lifetimes, which would smooth peaks and dips, are left out.", "A reflectance is a flat surface's at normal incidence, and the colour is that of its mirror reflection in daylight. They and ε are means over polarisations. The film is free-standing and has that mean ε, and the sunlight is AM1.5G. The sphere is far smaller than the wavelength, and a value for a range is a mean over photon energy.", "The lowest plasmon is taken as the first energy at which ε₁ rises through zero with an ε₂ under 2, or under 5 if that zero is sharp. The strongest peak of energy loss can lie far higher. Over 8 eV ε₁ often grazes zero, so the plasmon can be many eV wide, and another zero could have counted. Its energy hasn't been tested against measurement."], "caution": "The crystal's structure or ground state is in some doubt; see the notes after the results.", "values": {"unscreened_plasma_energy_of_free_electrons_eV": 3.04, "least_unscreened_plasma_energy_over_polarisations_eV": 2.66, "polarisation_of_plasmon_and_onset": "along a", "lowest_plasmon_eV": 12.75, "interband_onset_eV": null, "reflectance_percent": {"450 nm": 57, "550 nm": 62, "633 nm": 62, "650 nm": 61}, "permittivity_at_633_nm": {"ε1": -3.8, "ε2": 28}, "interband_ε2": {"0.5 eV": 53, "0.75 eV": 43, "1 eV": 43, "1.25 eV": 45, "1.5 eV": 33, "2 eV": 28, "3 eV": 14, "5 eV": 5.9}, "plasmonic_quality_−ε1/ε2_at_633_nm": 0.14, "colour_CIELAB": {"L*": 83, "a*": -1, "b*": 4, "C*": 4}, "sunlight_absorbed_by_an_opaque_piece_percent": 38, "daylight_through_a_10_nm_film_percent": 19, "width_of_hyperbolic_range_eV": 0.0, "absorption_of_a_small_sphere_in_water_um2_per_um3": {"400 to 700 nm": 14, "700 to 1350 nm": 4.0}, "mean_interband_ε2_from_800_to_2500_nm": 43}, "structure": {"cell": {"a": 6.66, "b": 6.068, "c": 6.129}, "sites": [["Sr", "2a", 0, 0.145, 0], ["Ni", "2a", 0, 0.5974, 0.2504], ["Sn", "2a", 0, 0.8853, 0.538], ["Sn", "4b", 0.243, 0.3403, 0.4523]], "relaxed_in": "r²SCAN", "starting_structure": "a calculated one from the Alexandria database"}, "ground_state": {"method": "r²SCAN", "program": "dft", "energy_above_hull_meV_per_atom": 46, "magnetic_order": "none"}, "notes_on_the_results": {"notes": ["The free electrons' plasma energy is 3.04 eV (3.5 along a, 2.9 along b and 2.7 along c). The plasmon is given for light polarised along a, where the crystal conducts best. That polarisation's ε₁ first rises through zero at 0.68 eV, but with an ε₂ of 52 that is too damped to count as a plasmon. The lowest zero that is sharp, or has little loss, is the plasmon at 12.75 eV.", "For light polarised along a, the ε₂ of the transitions between bands is already over 1 at 0.3 eV, the lowest energy that is looked at, so no onset is given. A clear window, in which it stays under 1 just above the plasmon, is looked for only where the plasmon lies under 5 eV.", "At 633 nm, depending on the polarisation, it reflects 59% along a, 63% along b and 62% along c, a contrast of 5 points by the unrounded values.", "The absorption of a small sphere of it in water has no strong, clear peak between 0.5 and 5 eV, but rises to 90 μm² per μm³ by 5 eV. The sphere's plasmon needs ε₁ near −3.5 and a small ε₂.", "From 0.93 eV to 1.31 eV, ε₁ is negative for one polarisation and positive for another, and that is the widest of several such stretches. But to count as hyperbolic it has to be larger in size than ε₂ in both, and no such range is 0.05 eV wide. Within that stretch it comes nearest at 1.18 eV, where ε is −9.2 + 39i along a, 13 + 52i along b and 11 + 53i along c.", "The remaining notes are on the crystal's structure and ground state.", "Another structure of this formula, a measured one (COD 1523462) in space group I4mm, lies 39 meV per atom below the crystal."]}, "run_times": {"this_property": ["r²SCAN single point with independent-particle optics (10 atoms, 250 k-points, 160 bands, k·p interpolation between the k-points): 3.8 min on 4 vCPUs (Intel Xeon)."]}}